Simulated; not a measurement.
{"formula": "VO(SO4)", "space_group": "Pnma", "property": "magnetic ground state among collinear orders", "method": {"name": "r²SCAN+U (U = 1 eV on V)", "program": "dft", "known_error": "On oxides and halides with a U in our tests, it told rightly whether a magnet has a net moment or is an antiferromagnet in 158 of 184, missed measured ordered moments by 0.3 μB on average, and gave an order to 10 of 11 that really have none. Its competing phases and elements may have used one too. Put on one zero, their energies agreed within 0.13 meV per atom in nine of ten, but about one magnetic run in fifty ended in another state."}, "notes": ["The moments are spins alone, and a site's is that within a sphere whose radius is about 0.4 of its atom's shortest bond.", "A label such as O3 counts that element's sites, in the structure's order.", "A U can give moments to a compound with one d electron that really has none, as it does the metal SrVO₃, and VO₂, whose ions really pair."], "caution": "Some of these results are doubtful; see the notes after them.", "values": {"magnetic_order": "antiferromagnetic", "kind_of_order_is_decided_in_this_method": true, "net_moment_μB_per_formula_unit": 0.0, "site_moments_μB": {"V": [0.74, -0.74], "O3": [0.13, -0.13]}, "list_of_orders": [{"order": "the ground state's order (spins opposed in none of the V–V pairs at 3.63 Å, all at 4.95 Å and none at 7.22 Å)", "energy_meV_per_magnetic_atom": -2.6}, {"order": "spins opposed in half of the V–V pairs at 3.63 Å, half at 4.95 Å and all at 7.22 Å", "energy_meV_per_magnetic_atom": -2.1}, {"order": "spins opposed in all of the V–V pairs at 3.63 Å, none at 4.95 Å and none at 7.22 Å", "energy_meV_per_magnetic_atom": -1.7}, {"order": "spins opposed in none of the V–V pairs at 3.63 Å, half at 4.95 Å and none at 7.22 Å", "energy_meV_per_magnetic_atom": -1.5}, {"order": "parallel spins", "energy_meV_per_magnetic_atom": 0}]}, "structure": {"cell": {"a": 7.249, "b": 6.299, "c": 7.215}, "sites": [["V", "4c", 0.1624, 0.25, 0.2328], ["S", "4c", 0.3751, 0.25, 0.6283], ["O", "4c", 0.0474, 0.25, 0.9814], ["O", "4c", 0.2113, 0.25, 0.5072], ["O", "4c", 0.3781, 0.25, 0.1785], ["O", "8d", 0.1271, 0.564, 0.2517]], "relaxed_in": "r²SCAN+U (U = 1 eV on V)", "starting_structure": "a measured one from the Crystallography Open Database"}, "ground_state": {"method": "r²SCAN+U", "program": "dft", "energy_above_hull_meV_per_atom": 0}, "notes_on_the_results": {"notes": ["By their coarse meshes of k-points, the list's energies can be several meV off.", "Spins are parallel out to 3.63 Å, and opposed in all of the V–V pairs at 4.95 Å and in all at 5.17 Å. The spins form alternating (001) layers, 3.6 Å apart.", "This is the lowest state found from 15 collinear starts. The list's distances and energies, per V, are from rougher runs with fewer k-points, on the structure relaxed from parallel spins. With the full k-points, and relaxed only where that promised a gain, this state lies 2.6 meV per V below parallel spins. Relaxing this order promised next to no gain, so its structure is the one to which the parallel start relaxed. The list leaves out further states, from −1.5 up.", "The electrons with a U may settle in several states, and this is the lowest that a search found in this cell."]}}